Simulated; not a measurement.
{"formula": "AcBrF2", "space_group": "Cmcm", "property": "spin–orbit splittings at the band edges", "method": {"name": "r²SCAN with spin–orbit coupling", "program": "dft", "known_error": "In our tests on 11 semiconductors with no atom heavier than tellurium, r²SCAN's split-off energies were typically 5% under the measured ones (in Carrier and Wei, arXiv:cond-mat/0403409), while its gaps are usually too narrow, and its spin splittings have had only one test against measurement (Sakano et al., arXiv:1205.3005)."}, "notes": ["The bands, and so the gap, were made self-consistent with spin–orbit coupling, with no atom moved.", "The crystal has an inversion, which with time reversal keeps every level twofold, so no band's spins are split.", "Coordinates of k are in the reciprocal axes of the conventional cell.", "The remaining notes are on the crystal's structure and ground state.", "The gap of a halide in r²SCAN is typically 25 to 35% too narrow, by our tests."], "caution": "The crystal's structure or ground state is in some doubt; see the notes after the results.", "structure": {"cell": {"a": 4.229, "b": 11.354, "c": 7.356}, "sites": [["Ac", "4c", 0, 0.2238, 0.25], ["Br", "4c", 0, 0.9445, 0.25], ["F", "8f", 0, 0.3129, 0.5652]], "relaxed_in": "r²SCAN", "starting_structure": "a calculated one from the Alexandria database"}, "values": {"r²SCAN_gap_without_the_coupling_eV": 5.57, "r²SCAN_gap_with_the_coupling_eV": 5.56, "valence_top_at": "near k = (0.36, 0.01, 0)", "conduction_bottom_at": "Γ", "valence_spin_splitting_meV": 0, "valence_spin_splitting_coefficient_α_eV_Å": 0, "conduction_spin_splitting_meV": 0, "conduction_spin_splitting_coefficient_α_eV_Å": 0}, "ground_state": {"method": "r²SCAN", "program": "dft", "energy_above_hull_meV_per_atom": 22, "magnetic_order": "none"}, "notes_on_the_results": {"notes": ["Without the coupling, neither edge is a threefold level that lies clear of the other bands, so no split-off energy is given.", "The remaining notes are on the crystal's structure and ground state.", "The crystal lies 22 meV per atom above another structure of this formula, one from our own calculations in space group R-3m."]}, "run_times": {"this_property": ["r²SCAN+SOC single point with band energies (8 atoms, 48 k-points, with a search for the band edges over many further k-points): 1.8 min on 16 vCPUs (Intel Xeon)."]}}